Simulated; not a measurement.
{"material": "GaTe on ZrSe₃", "family": "stacked monolayers of unlike semiconductors", "design": {"first": "ZrSe3", "second": "GaTe"}, "what": "The band offsets of one monolayer on another. The barrier for an electron is the second sheet's conduction edge less the first's, and for a hole the first's valence edge less the second's. Where a sheet's two faces are of different elements, the one named last faces the other sheet. A polar sheet's free structure may be given either way up. No sheet's stability was tested. Structures are Cartesian, in Å.", "method": "Each free sheet is relaxed in r²SCAN+rVV10 within its structure type, after a rough relaxation in PBEsol. Its band edges against the vacuum are HSE06's, with r²SCAN's shift by spin–orbit coupling. A slightly strained common cell, relaxed in r²SCAN+rVV10, adds the dipole that joining makes. It stands for a twisted or incommensurate stack, on which the spacing and binding depend. The sheets' mixing of states and screening of each other are left out, as are excitons, and an alloy is one ordered cell. All is in VASP, without spin polarisation.", "check_against_measurements": {"summary": "No barrier for electrons was scored against a measurement in this family. Five between dichalcogenides of Mo, W or Pt were missed by 0.07 eV on average (Baranowski 2017, Li 2021, Catanzaro 2023, Zhao 2024, Zhang 2025). The one that was found for another sheet, from MoS₂ into BN, is converted from two measurements for holes that disagree (Xing 2020, Huberich 2026), and the calculation is 1.3 eV under their mean. The barrier for holes failed its check, mostly through doubtful measurements that it missed by up to 2.8 eV, as from WSe₂ into SnS₂ (Zribi 2019). It was 0.4 to 0.5 eV too small into BN from three dichalcogenides (Ulstrup 2019, Sushko 2020, Magorrian 2022), and 0.4 too large from MoSe₂ into PbI₂ (Xiao 2020). From WS₂ into GaS it is 0.97 eV, against 0.58 for stoichiometric GaS and 0.92 for a sulphur-poor film (Lu 2021). The least change below is a guess from those misses. No binding energy was checked.", "properties": {"barrier for electrons": {"bar": "unchecked", "least_change_taken_as_resolved": "0.6 eV"}}, "failed": {"barrier for holes": "an error in a change of 1.12 eV, against a bar of 0.35 and 1.07 for predicting no change, mostly through three doubtful measurements among nine"}}, "caution": "Some of these results are doubtful; see the notes after them.", "first": {"name": "ZrSe3", "formula": "ZrSe3", "structure_type": "chains of trigonal prisms, like ZrSe₃", "edges_against_the_facing_vacuum_eV": {"r2SCAN": {"valence": -5.631, "conduction": -4.781}, "HSE06": {"valence": -5.872, "conduction": -4.564}, "HSE06_with_spin_orbit_shift": {"valence": -5.779, "conduction": -4.558}}, "edges_in_this_cell's_zone": ["Γ", "0.58 Å⁻¹ from Γ"], "gap_eV": 1.222, "least_direct_gap_eV": 1.316, "vacuum_rise_from_far_to_facing_side_eV": 0.0, "before_relaxing": {"symbols": ["Zr", "Se", "Se", "Se", "Zr", "Se", "Se", "Se"], "cell": [[3.77, 0.0, 0.0], [0.0, 5.41, 0.0], [0.0, 0.0, 20.20238]], "positions": [[2.8275, 0.740069, 8.630233], [0.9425, 1.890623, 7.0], [2.8275, 3.430398, 9.604625], [0.9425, 4.950692, 7.056215], [0.9425, 3.436459, 11.572147], [0.9425, 0.74613, 10.597755], [2.8275, 2.285904, 13.20238], [2.8275, 4.635835, 13.146165]]}, "relaxed": {"symbols": ["Zr", "Se", "Se", "Se", "Zr", "Se", "Se", "Se"], "cell": [[3.763781, 0.0, 0.0], [0.0, 5.453173, 0.0], [0.0, 0.0, 20.240007]], "positions": [[2.822836, 0.739144, 8.64573], [0.940945, 1.901928, 7.0], [2.822836, 3.465939, 9.609542], [0.940945, 5.005818, 7.026639], [0.940945, 3.470714, 11.594277], [0.940945, 0.743919, 10.630465], [2.822836, 2.307929, 13.240007], [2.822836, 4.657212, 13.213368]]}}, "second": {"name": "GaTe", "formula": "GaTe", "structure_type": "like GaSe, with pairs of bonded cations", "edges_against_the_facing_vacuum_eV": {"r2SCAN": {"valence": -5.518, "conduction": -3.681}, "HSE06": {"valence": -5.756, "conduction": -3.521}, "HSE06_with_spin_orbit_shift": {"valence": -5.625, "conduction": -3.519}}, "edges_in_this_cell's_zone": ["0.13 Å⁻¹ from Γ", "M"], "gap_eV": 2.105, "least_direct_gap_eV": 2.52, "vacuum_rise_from_far_to_facing_side_eV": -0.0, "before_relaxing": {"symbols": ["Te", "Ga", "Ga", "Te"], "cell": [[4.004, 0.0, 0.0], [-2.002, 3.467566, 0.0], [0.0, 0.0, 18.819911]], "positions": [[0.0, 2.31171, 7.0], [0.0, 0.0, 8.189956], [0.0, 0.0, 10.629956], [0.0, 2.31171, 11.819911]]}, "relaxed": {"symbols": ["Te", "Ga", "Ga", "Te"], "cell": [[4.06497, 0.0, 0.0], [-2.032485, 3.520367, 0.0], [0.0, 0.0, 18.949462]], "positions": [[-0.0, 2.346911, 7.0], [-0.0, 0.0, 8.26209], [-0.0, 0.0, 10.687373], [-0.0, 2.346911, 11.949462]]}}, "alignment": "type II, with electrons in ZrSe₃ and holes in GaTe, 1.13 eV apart", "barriers_from_first_into_second_eV": {"electron": 0.975, "hole": -0.091}, "stack": {"principal_strains": [[0.003, -0.0232], [0.0249, -0.0029]], "spacing_A": 3.682, "rigid_binding_meV_per_A2": 14.32, "rise_of_second_sheet_by_the_dipole_eV": -0.063, "before_relaxing": {"symbols": ["Zr", "Se", "Se", "Se", "Zr", "Se", "Se", "Se", "Zr", "Se", "Se", "Se", "Zr", "Se", "Se", "Se", "Zr", "Se", "Se", "Se", "Zr", "Se", "Se", "Se", "Zr", "Se", "Se", "Se", "Zr", "Se", "Se", "Se", "Zr", "Se", "Se", "Se", "Zr", "Se", "Se", "Se", "Zr", "Se", "Se", "Se", "Zr", "Se", "Se", "Se", "Zr", "Se", "Se", "Se", "Zr", "Se", "Se", "Se", "Zr", "Se", "Se", "Se", "Zr", "Se", "Se", "Se", "Te", "Ga", "Ga", "Te", "Te", "Ga", "Ga", "Te", "Te", "Ga", "Ga", "Te", "Te", "Ga", "Ga", "Te", "Te", "Ga", "Ga", "Te", "Te", "Ga", "Ga", "Te", "Te", "Ga", "Ga", "Te", "Te", "Ga", "Ga", "Te", "Te", "Ga", "Ga", "Te", "Te", "Ga", "Ga", "Te", "Te", "Ga", "Ga", "Te"], "cell": [[10.830888, 0.0, 0.0], [0.381408, 14.852231, 0.0], [0.0, 0.0, 28.618469]], "positions": [[0.948572, 8.35438, 8.64573], [2.150987, 10.210909, 7.0], [3.656501, 8.35438, 9.609542], [5.233402, 10.210909, 7.026639], [3.708919, 10.210909, 11.594277], [1.00099, 10.210909, 10.630465], [2.506503, 8.35438, 13.240007], [4.839532, 8.35438, 13.213368], [6.364016, 8.35438, 8.64573], [7.566431, 10.210909, 7.0], [9.071945, 8.35438, 9.609542], [10.648846, 10.210909, 7.026639], [9.124363, 10.210909, 11.594277], [6.416434, 10.210909, 10.630465], [7.921947, 8.35438, 13.240007], [10.254976, 8.35438, 13.213368], [0.85322, 4.641322, 8.64573], [2.055635, 6.497851, 7.0], [3.561149, 4.641322, 9.609542], [5.13805, 6.497851, 7.026639], [3.613567, 6.497851, 11.594277], [0.905638, 6.497851, 10.630465], [2.411151, 4.641322, 13.240007], [4.74418, 4.641322, 13.213368], [6.268664, 4.641322, 8.64573], [7.471079, 6.497851, 7.0], [8.976593, 4.641322, 9.609542], [10.553494, 6.497851, 7.026639], [9.029011, 6.497851, 11.594277], [6.321082, 6.497851, 10.630465], [7.826595, 4.641322, 13.240007], [10.159624, 4.641322, 13.213368], [0.757868, 0.928264, 8.64573], [1.960283, 2.784794, 7.0], [3.465797, 0.928264, 9.609542], [5.042698, 2.784794, 7.026639], [3.518215, 2.784794, 11.594277], [0.810286, 2.784794, 10.630465], [2.315799, 0.928264, 13.240007], [4.648828, 0.928264, 13.213368], [6.173312, 0.928264, 8.64573], [7.375727, 2.784794, 7.0], [8.881241, 0.928264, 9.609542], [10.458142, 2.784794, 7.026639], [8.933659, 2.784794, 11.594277], [6.22573, 2.784794, 10.630465], [7.731243, 0.928264, 13.240007], [10.064272, 0.928264, 13.213368], [1.043924, 12.067438, 8.64573], [2.246339, 13.923967, 7.0], [3.751853, 12.067438, 9.609542], [5.328754, 13.923967, 7.026639], [3.804271, 13.923967, 11.594277], [1.096342, 13.923967, 10.630465], [2.601855, 12.067438, 13.240007], [4.934884, 12.067438, 13.213368], [6.459368, 12.067438, 8.64573], [7.661783, 13.923967, 7.0], [9.167297, 12.067438, 9.609542], [10.744198, 13.923967, 7.026639], [9.219715, 13.923967, 11.594277], [6.511786, 13.923967, 10.630465], [8.017299, 12.067438, 13.240007], [10.350328, 12.067438, 13.213368], [7.784864, 10.071488, 21.618469], [8.499071, 12.321825, 20.356379], [8.499071, 12.321825, 17.931096], [7.784864, 10.071488, 16.669007], [8.66547, 6.020879, 21.618469], [9.379676, 8.271217, 20.356379], [9.379676, 8.271217, 17.931096], [8.66547, 6.020879, 16.669007], [9.546075, 1.970271, 21.618469], [10.260282, 4.220608, 20.356379], [10.260282, 4.220608, 17.931096], [9.546075, 1.970271, 16.669007], [3.881033, 11.421691, 21.618469], [4.595239, 13.672028, 20.356379], [4.595239, 13.672028, 17.931096], [3.881033, 11.421691, 16.669007], [4.761639, 7.371082, 21.618469], [5.475845, 9.62142, 20.356379], [5.475845, 9.62142, 17.931096], [4.761639, 7.371082, 16.669007], [5.642244, 3.320474, 21.618469], [6.356451, 5.570811, 20.356379], [6.356451, 5.570811, 17.931096], [5.642244, 3.320474, 16.669007], [6.904258, 14.122096, 21.618469], [7.237056, 1.520203, 20.356379], [7.237056, 1.520203, 17.931096], [6.904258, 14.122096, 16.669007], [0.857808, 8.721285, 21.618469], [1.572014, 10.971623, 20.356379], [1.572014, 10.971623, 17.931096], [0.857808, 8.721285, 16.669007], [1.738413, 4.670676, 21.618469], [2.45262, 6.921014, 20.356379], [2.45262, 6.921014, 17.931096], [1.738413, 4.670676, 16.669007], [2.619019, 0.620068, 21.618469], [3.333225, 2.870406, 20.356379], [3.333225, 2.870406, 17.931096], [2.619019, 0.620068, 16.669007], [10.808089, 12.771893, 21.618469], [0.31, 0.17, 20.356379], [0.31, 0.17, 17.931096], [10.808089, 12.771893, 16.669007]]}, "relaxed": {"symbols": ["Zr", "Se", "Se", "Se", "Zr", "Se", "Se", "Se", "Zr", "Se", "Se", "Se", "Zr", "Se", "Se", "Se", "Zr", "Se", "Se", "Se", "Zr", "Se", "Se", "Se", "Zr", "Se", "Se", "Se", "Zr", "Se", "Se", "Se", "Zr", "Se", "Se", "Se", "Zr", "Se", "Se", "Se", "Zr", "Se", "Se", "Se", "Zr", "Se", "Se", "Se", "Zr", "Se", "Se", "Se", "Zr", "Se", "Se", "Se", "Zr", "Se", "Se", "Se", "Zr", "Se", "Se", "Se", "Te", "Ga", "Ga", "Te", "Te", "Ga", "Ga", "Te", "Te", "Ga", "Ga", "Te", "Te", "Ga", "Ga", "Te", "Te", "Ga", "Ga", "Te", "Te", "Ga", "Ga", "Te", "Te", "Ga", "Ga", "Te", "Te", "Ga", "Ga", "Te", "Te", "Ga", "Ga", "Te", "Te", "Ga", "Ga", "Te", "Te", "Ga", "Ga", "Te"], "cell": [[10.830888, 0.0, 0.0], [0.381408, 14.852231, 0.0], [0.0, 0.0, 28.877354]], "positions": [[0.949882, 8.353935, 8.656773], [2.16111, 10.183568, 7.0], [3.656947, 8.357123, 9.621506], [5.230901, 10.237006, 7.022829], [3.703319, 10.216472, 11.624653], [0.998483, 10.209943, 10.658188], [2.50774, 8.373321, 13.29657], [4.854567, 8.347162, 13.23643], [6.365833, 8.354334, 8.657498], [7.577153, 10.183333, 7.000939], [9.07319, 8.349679, 9.626918], [10.645736, 10.236769, 7.022751], [9.114132, 10.204446, 11.624303], [6.413802, 10.212387, 10.657846], [7.909133, 8.365734, 13.289624], [10.256336, 8.324232, 13.264171], [0.854272, 4.641366, 8.656825], [2.065437, 6.47076, 7.000282], [3.566051, 4.642322, 9.61844], [5.135711, 6.524184, 7.023106], [3.620241, 6.503943, 11.617671], [0.904986, 6.499002, 10.658346], [2.3943, 4.667933, 13.229953], [4.741954, 4.631162, 13.277065], [6.270669, 4.640918, 8.656789], [7.481935, 6.470682, 7.000867], [8.979199, 4.638427, 9.628641], [10.550058, 6.523716, 7.022559], [9.030057, 6.491211, 11.631524], [6.323286, 6.4974, 10.657645], [7.812015, 4.65771, 13.2813], [10.159547, 4.610962, 13.289464], [0.759155, 0.928089, 8.656651], [1.97016, 2.7577, 7.000629], [3.471171, 0.927066, 9.619428], [5.040408, 2.810979, 7.022426], [3.534959, 2.788772, 11.61624], [0.811392, 2.785924, 10.656007], [2.294177, 0.969063, 13.229666], [4.640723, 0.902187, 13.29279], [6.175149, 0.928126, 8.656345], [7.386803, 2.757461, 7.000109], [8.881987, 0.927065, 9.625912], [10.454673, 2.810779, 7.022648], [8.938097, 2.779833, 11.630744], [6.23012, 2.785011, 10.65891], [7.724443, 0.96105, 13.292258], [10.070819, 0.883229, 13.257607], [1.045522, 12.066837, 8.656926], [2.256509, 13.896766, 7.000338], [3.753292, 12.067679, 9.622397], [5.326227, 13.950248, 7.022068], [3.808551, 13.927646, 11.622611], [1.095758, 13.923648, 10.655875], [2.594743, 12.101928, 13.290329], [4.941356, 12.044508, 13.257659], [6.461148, 12.067735, 8.656528], [7.672597, 13.896461, 7.000332], [9.166675, 12.064742, 9.623953], [10.741054, 13.949697, 7.022822], [9.213703, 13.919975, 11.623983], [6.511134, 13.925262, 10.659106], [8.014139, 12.096646, 13.301181], [10.360532, 12.0208, 13.225574], [7.78859, 10.065893, 21.861541], [8.495333, 12.32806, 20.620454], [8.491913, 12.33005, 18.186824], [7.789253, 10.067345, 16.942531], [8.672272, 6.01618, 21.877354], [9.366148, 8.27121, 20.62317], [9.364529, 8.274836, 18.191999], [8.676896, 6.022427, 16.932816], [9.54883, 1.966813, 21.872171], [10.24149, 4.230366, 20.628755], [10.233719, 4.236449, 18.20081], [9.549171, 1.977332, 16.949695], [3.885701, 11.4175, 21.868941], [4.588063, 13.678551, 20.626791], [4.597075, 13.673476, 18.197294], [3.884507, 11.40897, 16.959114], [4.77388, 7.362638, 21.869934], [5.457203, 9.628381, 20.624723], [5.460405, 9.624081, 18.191296], [4.770912, 7.354043, 16.948894], [5.652281, 3.31578, 21.86262], [6.359462, 5.579889, 20.621234], [6.362697, 5.573488, 18.187286], [5.653482, 3.309509, 16.940221], [6.912587, 14.114162, 21.867144], [7.230496, 1.521493, 20.621262], [7.22576, 1.518804, 18.188116], [6.908583, 14.11292, 16.931048], [0.861873, 8.716176, 21.863544], [1.563429, 10.980687, 20.627502], [1.564452, 10.980083, 18.201005], [0.8637, 8.720568, 16.961304], [1.742775, 4.664773, 21.860389], [2.45371, 6.930822, 20.627474], [2.453691, 6.932515, 18.199134], [1.73668, 4.664912, 16.975892], [2.624563, 0.613126, 21.866183], [3.32788, 2.87353, 20.625363], [3.332117, 2.873686, 18.195623], [2.625469, 0.605898, 16.971588], [10.814373, 12.768579, 21.868116], [0.294166, 0.181934, 20.629917], [0.291315, 0.187494, 18.200657], [10.820379, 12.778031, 16.957244]]}}, "notes_on_the_results": {"warnings": ["One barrier is too near zero for this method to settle the type of alignment."]}, "run_times": ["r²SCAN+rVV10 relaxation of a free sheet in VASP, on 9×6 k-points (8 atoms): 1,345 s on 16 vCPUs (Intel Xeon).", "r²SCAN and HSE06 bands of a free sheet in VASP, on 12×10 k-points (8 atoms): 1,225 s on 60 vCPUs (Intel Xeon).", "r²SCAN bands of a free sheet with spin–orbit coupling in VASP, on 12×10 k-points (8 atoms): 183 s on 60 vCPUs (Intel Xeon).", "r²SCAN+rVV10 relaxation of a free sheet in VASP, on 8×8 k-points (4 atoms): 214 s on 16 vCPUs (AMD EPYC).", "r²SCAN and HSE06 bands of a free sheet in VASP, on 12×12 k-points (4 atoms): 243 s on 16 vCPUs (AMD EPYC).", "r²SCAN bands of a free sheet with spin–orbit coupling in VASP, on 24×24 k-points (4 atoms): 736 s on 16 vCPUs (AMD EPYC).", "r²SCAN+rVV10 search for the stack's spacing in VASP, on 2×2 k-points (108 atoms): 3,430 s on 60 vCPUs (AMD EPYC).", "r²SCAN+rVV10 relaxation of the stack in VASP, on 2×2 k-points (108 atoms): 4,253 s on 60 vCPUs (AMD EPYC).", "r²SCAN+rVV10 energy and dipole of the stack in VASP, on 2×2 k-points (108 atoms): 959 s on 60 vCPUs (Intel Xeon).", "r²SCAN+rVV10 energy and dipole of the stack's lower sheet in VASP, on 2×2 k-points (64 atoms): 1,020 s on 60 vCPUs (AMD EPYC).", "r²SCAN+rVV10 energy and dipole of the stack's upper sheet in VASP, on 2×2 k-points (44 atoms): 723 s on 60 vCPUs (AMD EPYC)."]}